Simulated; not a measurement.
{"property": "capture of carriers at a defect's level", "host": "β-Ga₂O₃", "formula": "Ga2O3", "space_group": "C2/m", "defect": "C on a site of O next to an interstitial Ga", "symbol": "C_O–Ga_i", "level": "(+2/+1)", "lies_on": "site 1 of O's 3 kinds (3 Ga at a mean 1.91 Å in the crystal)", "method": "Every value is calculated by DFT, and not measured, in our plane-wave PAW DFT code. Each is under its method's name: the screened hybrid HSE06; DD-r²SCAN, which is r²SCAN with a share of 1/ε∞ = 0.265 of unscreened exact exchange; the middle-range hybrid HISS; or plain r²SCAN, whose gap is too narrow. The cell has 170 sites, on r²SCAN's lattice, with one mean-value k-point and smooth cutoffs centred on 510 eV (HSE06 and HISS) and 540 eV (DD-r²SCAN and r²SCAN). Each charge's start came from a search of many sites, shapes and spins in r²SCAN and HSE06, on an earlier build. HSE06 relaxed those starts. To find two states that a downhill path joins, one charge's structure is then given the other charge and relaxed. Each method relaxed both states at those spins, and followed each along the line through the minima, with closed shells kept unpolarised. Lower electronic states were searched for at both minima's structures, and not at the other points. The points take a looser SCF tolerance than the default, which moved a test's energy by under 0.2 meV. Where the carrier leaves its orbital on the defect, the difference of the two curves is extended as a straight line. Levels have Kumagai and Oba's correction (Phys. Rev. B 89, 195205), and count from that method's own band edges. The ions beyond the cell are added, as a second vibration that a point charge displaces, to the relaxation energies, Huang–Rhys factors, light, barriers and cross-sections. Cross-sections follow Alkauskas, Yan and Van de Walle (Phys. Rev. B 90, 075202), on each method's anharmonic curves. All take HSE06's electron–phonon coupling with the bands within 26 meV of the edge, uncorrected for the cell's charge, and a point charge's Sommerfeld factor at HSE06's harmonic mean mass. That analysis is by our own code. There is no spin–orbit coupling, dispersion term, vibrational entropy or narrowing of the gap by vibrations.", "lab_check": {"result": "This kind missed most of the marks that were set before it was compared with measurements. Only its levels passed. The figures are HSE06's, mostly for Si, Ge and GaN, and no gate oxide or silicon nitride was checked.", "levels": "Passed in HSE06 and DD-r²SCAN, and missed in the other two. 55 of 57 were found, and missed by 0.13 eV on average (10% of the gap), and by up to 0.67. DD-r²SCAN's missed by 0.13, HISS's by 0.18 and r²SCAN's by 0.28. Differences within a host missed by 0.14 eV, which is 90% of their mean size, though those over 0.2 eV had the right sign in 93% of pairs. The only three in oxides (Ga₂O₃ and ZnO) were all about 0.4 eV too shallow (34 to 71% of their depth). HSE06's gaps of GaN and AlN are 8% too narrow, and the other hybrids' 5 to 16% too wide. Oxides' gaps may be further off.", "relaxation_energies": "Missed. 20 were too large by 0.17 eV on average (53% of the measured mean), as an offset and not a factor, and the other hybrids' were larger still. In GaN about 0.07 eV of that comes from how the measured ones are defined. Changes within a host were good to 28%, and those over 0.1 eV had the right sign in 96% of pairs. Ten phonon energies were 37% too low, largely as they leave out the ions beyond the cell.", "light": "Missed. All 16 energies were too low, by 0.45 eV on average (17%; DD-r²SCAN's missed by 12% and HISS's by 11%) and by up to 1.3 in ZnO, though changes over 0.2 eV within a host all had the right sign. Ten widths in GaN were within 11% on average, but their order was unreliable.", "cross_sections": "Missed badly. 30 of 44 got a value. The 16 that release under three times their relaxation energy were off by a median factor of 10, and by up to 10⁵. The other 14 were off by a median factor of about 6,000, and by up to 10¹⁰ or more, nearly all too low, as were all 7 at attractive centres.", "barriers": "Missed. The cross-sections' own had a value for only 11, which missed by 0.02 eV on average, or as much as their size. Of the 16 classical barriers on the curves, 8 were under 0.1 eV, and the rest were 0.12 to 2.3 eV. So a high barrier or a small cross-section here doesn't show that the real capture is slow."}, "known_error": "A random sample, of 69 levels of 25 defects, was repeated in HSE06 in a cell about twice as large, at one k-point. In gaps over 2 eV the levels moved by 0.3% of the gap on average, the relaxation energies by 1.5% of their mean and the barriers by 5% of theirs. In narrower gaps those were 1.3%, 7% and 27%, the last mostly in a few cases. Cross-sections typically moved under twofold, but at worst by over 10⁵ (in Ge). By the later, fuller set of those repeats, about one in nine distances between the minima, and one in seven Huang–Rhys factors, moved by 10% or more. Searching 26 crossings in all coordinates changed their barriers by about 20% of their mean, and lowered 5 by over 0.1 eV. In a small cell, VASP's HSE06 repeated 172 sums of the two relaxation energies to 0.3% of their mean in the wider gaps, and to 0.5% in the narrower. In one more it ended in another electronic state, and was 55% higher. A barrier that rests on an extended curve is rough. Searching 61 defects again, with three times the random moves, found a lower state at 7 of their 183 stable charges (4%).", "definitions": "Q is the mass-weighted distance along the straight line from the higher charge's minimum (x = 0) to the lower's (x = 1). A charge's relaxation energy is its energy at the other's structure above its own minimum. Its phonon energy is from the cell's curvature along Q about that minimum, and its Huang–Rhys factor counts the phonons in its relaxation. A barrier on the curves is the least classical energy at which the two states meet, with the carrier at its band's edge. Tunnelling or a crossing off the line can make a real activation energy far lower, and a repulsive centre's field adds to it. Marcus's is (released − λ)²/4λ, for the mean relaxation energy λ, where the two are within twofold. A capture is inverted if it releases more than the final charge's relaxation energy. Light's energies are vertical ones, between the level and that band's edge. They're given where they lie in the gap and both charges keep the carrier on the defect, and don't show that it glows. A width is at half height, for a Gaussian. It takes one vibration along the line for all those in the cell, and so is narrower than they would give wherever soft and stiff ones both take part. A cross-section is for direct capture by many phonons alone, into one final structure, and is the coefficient over √(3kT/m), with the density-of-states mass. It leaves out capture through excited or hydrogen-like states, other vibrations, Auger capture and light, so a real one can be far larger. The carrier is taken to be in its band, though many oxides trap holes by themselves. A host's atom between the sites, with an empty site beside it, has sometimes just swung aside by about 1 Å, with its bonds whole. A small v is a vacancy.", "notes_with_values_in_HSE06_unless_they_name_another_method": ["In this host HSE06 traps a hole with no defect, about 0.24 eV from its band's edge. So a defect binds one only by as much as its level is deeper than that.", "Some of these results are doubtful; see the notes after them."], "band_gap_eV": {"HSE06": 4.21, "DD-r²SCAN": 5.54, "HISS": 5.39, "r²SCAN": 3.02}, "level_above_valence_band_eV": {"HSE06": 2.14, "DD-r²SCAN": 2.99, "HISS": 2.87, "r²SCAN": 1.36}, "distance_between_the_minima_u½Å": {"HSE06": 2.8, "DD-r²SCAN": 2.8, "HISS": 2.82, "r²SCAN": 2.75}, "longest_move_of_an_atom_Å": {"HSE06": 0.17, "DD-r²SCAN": 0.16, "HISS": 0.16, "r²SCAN": 0.16}, "part_of_each_relaxation_energy_from_ions_beyond_the_cell_eV": 0.3, "states": [{"charge": 2, "net_spin_μB": 1, "structure_in_HSE06": "One Ga lies between the sites, with 5 O at 1.82 to 2.35 Å and 1 Ga at 2.58 Å. One C lies on a 3-fold site of O, with 4 Ga at 1.96 to 2.06 Å. One Ga lies between the sites, with 3 O at 1.79 to 1.92 Å, 1 C at 1.96 Å and 1 Ga at 2.59 Å. A 4-fold site of Ga is empty, 1.34 Å from the Ga, 3.26 Å from the C and 1.76 Å from the Ga. Of the host's other atoms, these have drawn apart: Ga–O from 1.94 to 2.67 Å.", "relaxation_energy_eV": {"HSE06": 1.08, "DD-r²SCAN": 1.14, "HISS": 1.18, "r²SCAN": 1.0}, "phonon_energy_meV": {"HSE06": 29, "DD-r²SCAN": 30, "HISS": 30, "r²SCAN": 28}, "Huang_Rhys_factor": {"HSE06": 31.0, "DD-r²SCAN": 32.0, "HISS": 33.0, "r²SCAN": 29.0}}, {"charge": 1, "net_spin_μB": 0, "structure_in_HSE06": "One Ga lies between the sites, with 5 O at 1.82 to 2.34 Å and 1 Ga at 2.57 Å. One C lies on a 3-fold site of O, with 4 Ga at 1.88 to 1.97 Å. One Ga lies between the sites, with 3 O at 1.80 to 1.96 Å, 1 C at 1.88 Å and 1 Ga at 2.57 Å. A 4-fold site of Ga is empty, 1.37 Å from the Ga, 3.24 Å from the C and 1.68 Å from the Ga. Of the host's other atoms, these have drawn apart: Ga–O from 2.01 to 2.70 Å and Ga–O from 1.94 to 2.58 Å.", "relaxation_energy_eV": {"HSE06": 1.1, "DD-r²SCAN": 1.15, "HISS": 1.19, "r²SCAN": 1.03}, "phonon_energy_meV": {"HSE06": 30, "DD-r²SCAN": 31, "HISS": 31, "r²SCAN": 29}, "Huang_Rhys_factor": {"HSE06": 31.0, "DD-r²SCAN": 32.0, "HISS": 33.0, "r²SCAN": 29.0}}], "electron_capture": {"reaction": "C_O–Ga_i(+2) + e⁻ → C_O–Ga_i(+1)", "centre": "attractive", "energy_released_eV": {"HSE06": 2.07, "DD-r²SCAN": 2.55, "HISS": 2.52, "r²SCAN": 1.66}, "Marcus's_barrier_eV": {"HSE06": 0.22, "DD-r²SCAN": 0.43, "HISS": 0.38, "r²SCAN": 0.1}, "emitted_light_eV": {"HSE06": 0.97, "DD-r²SCAN": 1.4, "HISS": 1.34, "r²SCAN": 0.63}, "its_width_at_0_K_eV": {"HSE06": 0.51, "DD-r²SCAN": 0.52, "HISS": 0.53, "r²SCAN": 0.49}, "absorbed_light_that_frees_the_carrier_eV": {"HSE06": 3.15, "DD-r²SCAN": 3.7, "HISS": 3.7, "r²SCAN": 2.66}, "doubts_on_the_cross_section": "With the coupling at C_O–Ga_i(+2) instead, HSE06 gives 7e-18 cm². An attractive centre often captures much faster through its hydrogen-like states.", "direct_multiphonon_cross_section_at_300_K_cm²": {"HSE06": 4e-19, "DD-r²SCAN": 2.7e-21, "HISS": 7.9e-21, "r²SCAN": 8.1e-18}, "its_range_among_the_hybrids_in_decades": 2.2, "in_HSE06": {"coupling_eV_per_u½Å": 0.0008, "coupling_taken_at": "C_O–Ga_i(+1)", "Sommerfeld_factor_at_300_K": 15.0, "coefficient_at_300_K_cm³_per_s": 9e-12, "cross_section_cm²": {"150 K": 2e-19, "450 K": 8.5e-19}, "its_activation_energy_near_300_K_eV": 0.04}}, "hole_capture": {"reaction": "C_O–Ga_i(+1) + h⁺ → C_O–Ga_i(+2)", "centre": "repulsive", "energy_released_eV": {"HSE06": 2.14, "DD-r²SCAN": 2.99, "HISS": 2.87, "r²SCAN": 1.36}, "barrier_on_the_curves_eV": {"r²SCAN": 0.04}, "Marcus's_barrier_eV": {"HSE06": 0.25, "DD-r²SCAN": 0.74, "HISS": 0.6, "r²SCAN": 0.03}, "emitted_light_eV": {"HSE06": 1.06, "DD-r²SCAN": 1.84, "HISS": 1.69, "r²SCAN": 0.36}, "its_width_at_0_K_eV": {"HSE06": 0.5, "DD-r²SCAN": 0.52, "HISS": 0.53}, "absorbed_light_that_frees_the_carrier_eV": {"HSE06": 3.24, "DD-r²SCAN": 4.14, "HISS": 4.06, "r²SCAN": 2.39}, "doubts_on_the_cross_section": "A point charge overstates the repulsion of so heavy or weakly screened a carrier.", "direct_multiphonon_cross_section_at_300_K_cm²": {"HSE06": 9.7e-23, "DD-r²SCAN": "under 1e-24", "HISS": "under 1e-24", "r²SCAN": 3.2e-20}, "in_HSE06": {"coupling_eV_per_u½Å": 0.012, "coupling_taken_at": "C_O–Ga_i(+2)", "Sommerfeld_factor_at_300_K": 1.4e-05, "coefficient_at_300_K_cm³_per_s": 5.8e-16, "cross_section_cm²": {"150 K": "under 1e-24", "450 K": 1.7e-21}, "its_activation_energy_near_300_K_eV": 0.19}}, "agreement_between_methods": {"the_level_lies": {"in the gap's upper half": "HSE06, DD-r²SCAN and HISS", "in the gap's lower half": "r²SCAN"}, "the_lower_barrier_on_the_curves_is": {"the electron's": "HSE06, DD-r²SCAN and HISS", "the hole's": "r²SCAN"}, "the_electron's_capture_is": {"inverted": "HSE06, DD-r²SCAN, HISS and r²SCAN"}, "the_hole's_capture_is": {"inverted": "HSE06, DD-r²SCAN, HISS and r²SCAN"}, "range_of_λ_among_the_hybrids_as_percent_of_its_mean": 8}, "atoms_in_HSE06": {"orbital_that_takes_the_carrier": "By Löwdin's projections at x = 0.5 and one k-point, which can make like atoms differ, it has 60% on C1 (mostly p) and 6% on Ga2 (mostly p), and 1% on the half of the atoms that is furthest from the defect.", "bonds_and_near_distances_that_change_most_Å_from_+2_to_+1": ["Ga5–C1 2.064 → 1.972", "Ga6–O10 2.124 → 2.034", "O5–Ga2 1.871 → 1.958", "Ga4–C1 2.035 → 1.956", "C1–Ga2 1.958 → 1.882", "Ga5–O11 1.904 → 1.970"], "columns": "atom | place at x = 0, in Å from the defect's middle | move to x = 1, in Å | moments at x = 0 and 1, in μB | Bader charges likewise", "nearest_atoms": ["Ga1 | 1.69 0.33 1.10 | 0.02 0.01 0.03 | 0.00 0.00 | 1.99 1.99", "C1 | -1.95 -1.07 -0.49 | 0.03 -0.01 0.01 | 0.59 0.00 | -1.36 -1.66", "Ga2 | -0.70 0.43 -0.57 | 0.07 -0.15 0.01 | 0.06 0.00 | 1.76 1.70", "O1 | -0.16 0.40 1.26 | 0.03 0.00 0.05 | 0.01 0.00 | -1.35 -1.35", "O2 | 0.56 0.36 -1.84 | 0.06 0.01 -0.01 | 0.01 0.00 | -1.32 -1.33", "O3 | 2.07 -1.22 0.24 | -0.01 0.01 0.01 | 0.00 0.00 | -1.33 -1.33", "O4 | 2.08 1.88 0.23 | 0.01 0.00 0.01 | 0.00 0.00 | -1.33 -1.33", "O5 | -1.82 1.93 -0.73 | 0.06 -0.05 0.01 | 0.00 0.00 | -1.34 -1.35", "Ga3 | -2.42 -1.22 -2.39 | -0.06 0.03 0.08 | 0.05 0.00 | 1.82 1.76", "O6 | 3.52 0.31 1.97 | 0.01 0.00 0.01 | 0.00 0.00 | -1.36 -1.36", "Ga4 | -2.29 -2.77 0.58 | 0.08 0.03 -0.06 | 0.04 0.00 | 1.93 1.87", "Ga5 | -2.75 0.12 0.99 | -0.03 -0.02 -0.15 | 0.05 0.00 | 1.85 1.78", "O7 | 1.44 1.74 2.96 | 0.01 0.01 0.02 | 0.00 0.00 | -1.35 -1.35", "O8 | 1.43 -1.13 2.97 | 0.01 0.01 0.03 | 0.00 0.00 | -1.35 -1.35", "O9 | -4.37 0.29 0.21 | -0.11 0.03 0.06 | 0.04 0.00 | -1.33 -1.35", "O10 | -0.36 -2.65 1.32 | 0.05 -0.05 0.06 | 0.04 0.00 | -1.33 -1.35", "O11 | -2.46 1.74 1.96 | -0.01 -0.02 -0.04 | 0.00 0.00 | -1.33 -1.34", "Ga6 | -0.52 -4.26 2.70 | 0.01 0.02 0.00 | 0.00 0.00 | 2.05 2.05"]}, "curves_in_HSE06": {"columns": "x | Q in u½Å | the cell's energy in eV above its own minimum, of C_O–Ga_i(+2) | of C_O–Ga_i(+1). Brackets mark a point that the curve leaves out, as one charge's electrons are changing their state there or before it, and a dash one that wasn't obtained.", "points": ["-1.80 | -5.04 | 2.601 | (5.370)", "-1.32 | -3.71 | 1.401 | (3.983)", "-0.87 | -2.43 | 0.601 | 2.702", "-0.42 | -1.18 | 0.141 | 1.598", "0.00 | 0.00 | 0.000 | 0.802", "0.25 | 0.70 | 0.049 | 0.454", "0.50 | 1.40 | 0.197 | 0.203", "0.75 | 2.10 | 0.442 | 0.051", "1.00 | 2.80 | 0.783 | 0.000", "1.41 | 3.96 | 1.554 | 0.143", "1.85 | 5.18 | 2.617 | 0.604", "2.29 | 6.41 | (3.821) | 1.404", "2.75 | 7.69 | – | 2.603"]}, "host_crystal": {"primitive_cell_Å": ["0.0000 3.0398 0.0000", "-1.3888 0.0000 5.6410", "6.1283 -1.5199 0.0022"], "supercell_matrix": [[-2, -2, -1], [-4, 1, 0], [1, -1, -2]], "nearest_image_Å": 12.6, "means_over_directions_in_r²SCAN": {"optical_permittivity": 3.78, "static_permittivity": 11.0, "mean_longitudinal_optical_phonon_meV": 80}, "masses_of_one_band_and_valley_in_HSE06": {"electron": {"density_of_states": 0.27, "harmonic_mean": 0.27}, "hole": {"density_of_states": 3.7, "harmonic_mean": 3.6}}}, "notes_on_the_results": {"notes_with_values_in_HSE06_unless_they_name_another_method": ["C_O–Ga_i(+2) is never the lowest charge (a negative U), by at least 0.22 eV: +3 and +1 are equal at 1.97 eV from the valence band's edge, though their lowest states and its own aren't all on one kind of site.", "This C_O–Ga_i(+1) lies 0.39 eV above the lowest that was found at that charge, and so is metastable. The level between the two charges' lowest states is at 1.75 eV from the valence band's edge."]}, "run_times": ["HSE06 relaxation and search for lower electronic states in our DFT code, 4 runs (171 atoms): 22 to 35 s each on one H100.", "HSE06 in our DFT code: both charges' relaxations, the points of both curves, and the searches for lower electronic states (171 atoms): 208 s on one H100.", "HSE06 relaxation of the perfect supercell, and band edges in the primitive cell, in our DFT code (170 atoms): 19 s on one H200.", "HSE06 electron–phonon couplings with the band edges in our DFT code (171 atoms): 201 s on one H100.", "DD-r²SCAN in our DFT code: both charges' relaxations, the points of both curves, and the searches for lower electronic states (171 atoms): 264 s on one H100.", "DD-r²SCAN relaxation of the perfect supercell, and band edges in the primitive cell, in our DFT code (170 atoms): 17 s on one H200.", "HISS in our DFT code: both charges' relaxations, the points of both curves, and the searches for lower electronic states (171 atoms): 286 s on one H100.", "HISS relaxation of the perfect supercell, and band edges in the primitive cell, in our DFT code (170 atoms): 51 s on one H200.", "r²SCAN in our DFT code: both charges' relaxations, the points of both curves, and the searches for lower electronic states (171 atoms): 869 s on 32 vCPUs (AMD EPYC 9755).", "r²SCAN relaxation of the perfect supercell, and band edges in the primitive cell, in our DFT code (170 atoms): 20 s on 32 vCPUs (AMD EPYC)."]}